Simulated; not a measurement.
{"material": "TaNiTe2", "space_group": "Pmna (53)", "method": "Plane-wave PAW DFT in our DFT code, on a perfect, fully ordered crystal, which may really be disordered, or stable only at another pressure or temperature. The main method, r²SCAN, relaxed it at 0 K within its space group, and searched its primitive cell for a lower electronic or magnetic state. Its Fermi surface is in r²SCAN, PBEsol, LAK (the meta-GGA of Lebeda, Aschebrock and Kümmel), HSE06 and r²SCAN with spin–orbit coupling, all from that structure and any moments, with no further search. Spin–orbit coupling is left out unless it's named. The interpolated bands were cut into sheets at a row of energies, for a thermal mean at 295 K, and Chambers's formula was summed over the electrons' semiclassical orbits on them, without magnetic breakdown. Except in any section on phonons, the scattering isn't calculated. Every state is assumed to have either the same mean free path λ or the same relaxation time, whose size then cancels from the weak-field Hall coefficient.", "definitions": "The Hall tensor R is that of E = (R B) × J, and is negative for electrons. Its mean is a third of its trace. The Hall density is 1/|eR|, from that mean, and counts the carriers only for a single round pocket. ρλ is the resistivity times an equal path, and its mean is that of the mean conductivity. The Hall mobility is the size of the mean R over the mean resistivity, so in an anisotropic metal it mixes directions. It's left out where the anisotropy is extreme, or puts it above the mobility for every choice of axes. The ballistic conductance is per area of the named plane. x lies along a, y in the plane of a and b, and z at right angles to both.", "tests": "Our tests, as shares of a Hall tensor's largest component (or of 0.5e-10 m³/C, if that is more), for assumed scattering: in the main method, finer meshes and sheets moved about 4,000 metals' tensors at 0 K by a median 0.3%, about one in 100 by over 10%, and the worst by 56%. Our own sum over the triangles stands in for the orbits where the usual sheets failed, where ρλ differs over tenfold between directions, or where the tensors at 0 and 295 K lie very far apart. In PBEsol, VASP with BoltzTraP2 repeated 131 cells of up to 8 atoms within a median 2.5% for equal paths and 5% for equal times, though a tenth were over about 20% off, and the worst 73%. The finer settings moved the mean transverse magnetoresistance at 100 T nm by a median 0.3% of itself and up to 20%, where it's over 0.001%. HSE06's k-mesh is twice as coarse as the others', and neither it nor the phonons' meshes were tested.", "lab_check": "Our Hall coefficients missed their lab check, which was fixed beforehand for equal paths. In 15 nonmagnetic compounds at room temperature, two of them silicides and none an aluminide, the main method's differed from the measured ones by a median 59%, with one sign wrong, and 5 of 14 elements' signs were wrong too. For equal times the compounds' differed by 57%, with no sign wrong. With the phonons' own scattering they differed by 39%, with no sign wrong, in the 14 that gave a value. Most of the measurements are of films or were read off figures, and three doubtful ones were left out. Other studies of three of our worst misses, which we looked for only afterwards, differ from those used by up to tenfold and lie nearer to ours, so these figures may overstate our errors up to twofold.", "doubts": ["Dispersion may matter to its structure, and was left out, so any weakly bound layers or chains may lie too far apart.", "Some of these results are doubtful; see the notes after them."], "with_the_phonons'_scattering": "Its phonons weren't calculated, so its stability is unchecked too.", "Hall_coefficient_at_295_K_for_assumed_scattering_1e-10_m3_C": {"r²SCAN": {"equal_mean_free_paths": {"field along a": -10.2, "field along b": 11.1, "field along c": -14.9, "mean": -4.63}, "equal_relaxation_times": {"field along a": -9.19, "field along b": 5.07, "field along c": -15.1, "mean": -6.41}}, "PBEsol": {"equal_mean_free_paths": {"field along a": -7.15, "field along b": 8.58, "field along c": -8.49, "mean": -2.35}, "equal_relaxation_times": {"field along a": -8.01, "field along b": 2.07, "field along c": -13.8, "mean": -6.58}}, "LAK": {"equal_mean_free_paths": {"field along a": -9.77, "field along b": 11.5, "field along c": -16.8, "mean": -5.04}, "equal_relaxation_times": {"field along a": -9.01, "field along b": 5.01, "field along c": -16.5, "mean": -6.84}}, "HSE06": {"equal_mean_free_paths": {"field along a": -14.0, "field along b": 18.5, "field along c": -30.2, "mean": -8.6}, "equal_relaxation_times": {"field along a": -10.0, "field along b": 12.1, "field along c": -18.9, "mean": -5.59}}, "r²SCAN with spin–orbit coupling": {"equal_mean_free_paths": {"field along a": -8.33, "field along b": 5.81, "field along c": -5.58, "mean": -2.7}, "equal_relaxation_times": {"field along a": -6.7, "field along b": -1.4, "field along c": -14.3, "mean": -7.46}}}, "its_mean_for_equal_paths": {"sign": "All 5 methods with a value have it negative, though they share that assumption.", "range_across_methods_1e-10_m3_C": 6.25, "as_percent_of_their_mean_size": 130.0}, "from_that_mean": {"r²SCAN": {"sign": "as of electrons", "Hall_density_1e22_per_cm3": 1.35, "Hall_density_per_atom": 0.32, "Hall_mobility_for_each_nm_of_path_cm2_V_s": 1.23}, "PBEsol": {"sign": "as of electrons", "Hall_density_1e22_per_cm3": 2.65, "Hall_density_per_atom": 0.63, "Hall_mobility_for_each_nm_of_path_cm2_V_s": 0.643}, "LAK": {"sign": "as of electrons", "Hall_density_1e22_per_cm3": 1.24, "Hall_density_per_atom": 0.294, "Hall_mobility_for_each_nm_of_path_cm2_V_s": 1.32}, "HSE06": {"sign": "as of electrons", "Hall_density_1e22_per_cm3": 0.726, "Hall_density_per_atom": 0.172, "Hall_mobility_for_each_nm_of_path_cm2_V_s": 2.12}, "r²SCAN with spin–orbit coupling": {"sign": "as of electrons", "Hall_density_1e22_per_cm3": 2.31, "Hall_density_per_atom": 0.549, "Hall_mobility_for_each_nm_of_path_cm2_V_s": 0.645}}, "by_band_in_r²SCAN_for_equal_paths": {"about": "The bands near the Fermi level, upwards in energy, but for those with next to no part. Two that a screw axis sticks together on a face of the zone count as one.", "bands": [{"percent_of_the_conductivity": 64.3, "part_of_the_mean_Hall_coefficient_1e-10_m3_C": 7.62}, {"percent_of_the_conductivity": 35.7, "part_of_the_mean_Hall_coefficient_1e-10_m3_C": -12.3}]}, "magnetoresistance": {"about": "The rise of the resistivity in a field, in % and to no finer than 0.001, for equal paths. It depends only on the field times the path. A mean is over fields and currents along x, y and z. These values have no lab check.", "transverse_mean": {"r²SCAN": {"100 T nm": 2.7, "1000 T nm": 63.0}, "PBEsol": {"100 T nm": 2.9, "1000 T nm": 63.0}, "LAK": {"100 T nm": 2.8, "1000 T nm": 64.0}, "HSE06": {"100 T nm": 2.4, "1000 T nm": 59.0}, "r²SCAN with spin–orbit coupling": {"100 T nm": 2.1, "1000 T nm": 61.0}}, "longitudinal_mean": {"r²SCAN": {"100 T nm": 0.62, "1000 T nm": 10.0}, "PBEsol": {"100 T nm": 0.83, "1000 T nm": 13.0}, "LAK": {"100 T nm": 0.68, "1000 T nm": 11.0}, "HSE06": {"100 T nm": 0.51, "1000 T nm": 11.0}, "r²SCAN with spin–orbit coupling": {"100 T nm": 0.54, "1000 T nm": 13.0}}, "in_r²SCAN_at_100_T_nm": {"field along x": {"current along x": 1.0, "current along y": 1.8, "current along z": 0.69}, "field along y": {"current along x": 9.1, "current along y": 0.63, "current along z": 1.9}, "field along z": {"current along x": 1.8, "current along y": 0.9, "current along z": 0.2}}}, "Fermi_surface": {"r²SCAN": {"rho_lambda_1e-16_ohm_m2": {"along a": 78.7, "along b": 109.0, "along c": 17.4, "mean": 37.8}, "mean_speed_1e5_m_s": 3.19, "ballistic_conductance_1e15_S_m2": {"(001)": 0.314, "(100)": 0.11, "(010)": 0.0794, "(110)": 0.106, "(101)": 0.267, "(011)": 0.261, "(111)": 0.235}}, "PBEsol": {"rho_lambda_1e-16_ohm_m2": {"along a": 71.6, "along b": 104.0, "along c": 17.1, "mean": 36.6}, "mean_speed_1e5_m_s": 2.89, "ballistic_conductance_1e15_S_m2": {"(001)": 0.321, "(100)": 0.121, "(010)": 0.084, "(110)": 0.114, "(101)": 0.274, "(011)": 0.267, "(111)": 0.242}}, "LAK": {"rho_lambda_1e-16_ohm_m2": {"along a": 81.7, "along b": 113.0, "along c": 17.3, "mean": 38.1}, "mean_speed_1e5_m_s": 3.23, "ballistic_conductance_1e15_S_m2": {"(001)": 0.314, "(100)": 0.107, "(010)": 0.0775, "(110)": 0.103, "(101)": 0.266, "(011)": 0.26, "(111)": 0.234}}, "HSE06": {"rho_lambda_1e-16_ohm_m2": {"along a": 97.6, "along b": 126.0, "along c": 17.9, "mean": 40.5}, "mean_speed_1e5_m_s": 4.2, "ballistic_conductance_1e15_S_m2": {"(001)": 0.302, "(100)": 0.0942, "(010)": 0.0675, "(110)": 0.0895, "(101)": 0.253, "(011)": 0.249, "(111)": 0.221}}, "r²SCAN with spin–orbit coupling": {"rho_lambda_1e-16_ohm_m2": {"along a": 86.5, "along b": 111.0, "along c": 19.6, "mean": 41.9}, "mean_speed_1e5_m_s": 2.51, "ballistic_conductance_1e15_S_m2": {"(001)": 0.281, "(100)": 0.107, "(010)": 0.0782, "(110)": 0.102, "(101)": 0.238, "(011)": 0.235, "(111)": 0.211}}}, "at_0_K": {"Hall_coefficient_1e-10_m3_C": {"r²SCAN": {"equal_mean_free_paths": {"field along a": -11.0, "field along b": 13.4, "field along c": -15.6, "mean": -4.42}, "equal_relaxation_times": {"field along a": -8.97, "field along b": 6.75, "field along c": -13.6, "mean": -5.29}}, "HSE06": {"equal_mean_free_paths": {"field along a": -15.1, "field along b": 19.7, "field along c": -30.0, "mean": -8.46}, "equal_relaxation_times": {"field along a": -9.92, "field along b": 13.7, "field along c": -17.5, "mean": -4.57}}, "r²SCAN with spin–orbit coupling": {"equal_mean_free_paths": {"field along a": -8.16, "field along b": 3.02, "field along c": -2.63, "mean": -2.59}, "equal_relaxation_times": {"field along a": -5.86, "field along b": -0.057, "field along c": -15.7, "mean": -7.2}}}, "largest_change_of_a_component_with_finer_meshes_and_sheets_in_r²SCAN": {"equal_mean_free_paths": {"1e-10_m3_C": 0.035, "percent_of_the_largest_component": 0.2}, "equal_relaxation_times": {"1e-10_m3_C": 0.069, "percent_of_the_largest_component": 0.5}}}, "copper_calculated_likewise": {"Hall_coefficient_at_295_K_1e-10_m3_C": {"with_the_phonons'_scattering": {"r²SCAN": -0.399, "PBEsol": -0.389, "RPBE": -0.477}, "equal_mean_free_paths": {"r²SCAN": -0.357, "PBEsol": -0.358, "LAK": -0.35, "HSE06": -0.375}, "equal_relaxation_times": {"r²SCAN": -0.452, "PBEsol": -0.453, "LAK": -0.444, "HSE06": -0.472}}, "transverse_magnetoresistance_at_100_T_nm_percent": {"r²SCAN": 0.027, "PBEsol": 0.027, "LAK": 0.027, "HSE06": 0.028}}, "structure_in_r²SCAN": {"conventional_cell": {"lengths_A": [7.9194, 7.6417, 6.2816], "angles_deg": [90.0, 90.0, 90.0]}, "primitive_vectors_A": [[7.9194, 0.0, 0.0], [0.0, 7.6417, 0.0], [0.0, 0.0, 6.2816]], "fractional_sites": [["Ni", 0.0, 0.1119, 0.1427], ["Ni", 0.5, 0.8881, 0.6427], ["Ni", 0.5, 0.1119, 0.3573], ["Ni", 0.0, 0.8881, 0.8573], ["Ta", 0.2945, 0.0, 0.0], ["Ta", 0.2055, 0.0, 0.5], ["Ta", 0.7055, 0.0, 0.0], ["Ta", 0.7945, 0.0, 0.5], ["Te", 0.25, 0.3036, 0.25], ["Te", 0.25, 0.6964, 0.75], ["Te", 0.75, 0.6964, 0.75], ["Te", 0.75, 0.3036, 0.25], ["Te", 0.0, 0.214, 0.7483], ["Te", 0.5, 0.786, 0.2483], ["Te", 0.5, 0.214, 0.7517], ["Te", 0.0, 0.786, 0.2517]]}, "notes_on_the_results": {"doubts": ["In HSE06 the program warned of a possible lower state, with a gap or unpaired spins, though true metals can get that warning too. None was searched for.", "In r²SCAN its bands' parts of the mean Hall coefficient for equal paths nearly cancel, so unequal scattering could change even its sign.", "In r²SCAN its ρλ differs 6.2-fold between directions, so a polycrystal's Hall coefficient can lie far from this mean."]}, "run_times": ["r²SCAN relaxation of the crystal, with a search for lower electronic states, in our DFT code (16 atoms): 221 s on 32 vCPUs (AMD EPYC).", "r²SCAN Fermi sheets at 295 K, with their orbits in a magnetic field, in our DFT code (16 atoms): 382 s on 16 vCPUs (Intel Xeon).", "r²SCAN Fermi sheets at 0 K, with their orbits in a magnetic field, in our DFT code, 2 runs (16 atoms): 86 to 98 s each on 16 vCPUs (AMD EPYC, Intel Xeon).", "PBEsol Fermi sheets at 295 K, with their orbits in a magnetic field, in our DFT code (16 atoms): 143 s on 16 vCPUs (AMD EPYC).", "LAK Fermi sheets at 295 K, with their orbits in a magnetic field, in our DFT code (16 atoms): 186 s on 16 vCPUs (AMD EPYC).", "HSE06 Fermi sheets at 295 K, with their orbits in a magnetic field, in our DFT code (16 atoms): 390 s on 16 vCPUs (Intel Xeon).", "HSE06 Fermi sheets at 0 K, with their orbits in a magnetic field, in our DFT code (16 atoms): 214 s on 16 vCPUs (AMD EPYC).", "r²SCAN with spin–orbit coupling Fermi sheets at 295 K, with their orbits in a magnetic field, in our DFT code (16 atoms): 477 s on 16 vCPUs (Intel Xeon).", "r²SCAN with spin–orbit coupling Fermi sheets at 0 K, with their orbits in a magnetic field, in our DFT code (16 atoms): 253 s on 16 vCPUs (AMD EPYC)."]}